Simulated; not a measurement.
{"formula": "Rb5GaI6", "space_group": "C2/m", "property": "Bader charges", "method": {"name": "r²SCAN+rVV10, with Bader's analysis of the density", "program": "our DFT code", "known_error": "In our tests on over 100 crystals, our DFT code's and VASP's mean charges of an element differed by 0.01 e in the median, and by about 0.3 e at most, in perchlorates, where our DFT code's match a calculation with all the electrons."}, "notes": ["A Bader charge is not an oxidation state: in a salt it's usually smaller, and in an alloy it also counts how the atoms share the space.", "Our own script averages the atoms' charges, and gives any maximum of the density on a bond between two like atoms of a non-metal or metalloid to those atoms.", "The values leave out spin–orbit coupling.", "The remaining notes are on the crystal's structure and ground state.", "The gap of a halide in r²SCAN+rVV10 is typically 25 to 35% too narrow, by our tests."], "structure": {"cell": {"a": 8.795, "b": 15.23, "c": 8.791, "beta": 109.54}, "sites": [["Rb", "2a", 0, 0, 0], ["Rb", "4g", 0, 0.3284, 0], ["Rb", "4h", 0, 0.1651, 0.5], ["Ga", "2d", 0, 0.5, 0.5], ["I", "4i", 0.2662, 0, 0.7421], ["I", "8j", 0.237, 0.3418, 0.7381]], "relaxed_in": "r²SCAN+rVV10", "starting_structure": "a calculated one from the Alexandria database"}, "values": {"mean_charges_e": {"Rb": 0.82, "Ga": 0.6, "I": -0.78}, "mean_basin_volumes_Å3": {"Rb": 30.4, "Ga": 27.8, "I": 61.3}}, "ground_state": {"method": "r²SCAN+rVV10", "program": "our DFT code", "energy_above_hull_meV_per_atom": 49, "magnetic_order": "none"}, "run_times": {"this_property": ["Our DFT code, r²SCAN+rVV10 single point with Bader charges (12 atoms, 80 k-points): 14 s on 16 vCPUs (Intel Xeon)."]}}